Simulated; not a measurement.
{"formula": "In2Ga3", "space_group": "R-3m", "property": "relaxed structure and formation energy", "method": {"name": "r²SCAN", "program": "dft", "known_error": "On alloys and other crystals with few anions or none in our tests, it missed measured formation enthalpies by 0.05 eV per atom and volumes by 1.5% on average. Its competing phases and elements may have used any of our builds. Put on one zero, their energies agreed within 0.13 meV per atom in nine of ten, but about one magnetic run in fifty ended in another state."}, "notes": ["A learned potential took the relaxation's first steps, and DFT finished it. No distortion of lower symmetry was looked for, except any that an order of spins or orbitals brings, so the crystal may be unstable against one.", "The hull is built from a list of measured and predicted phases of these elements, in the same method. Most of those were relaxed by a learned potential and then loosely by DFT, which in a few left the potential's cell as it was.", "The states at the Fermi level are averaged over about 0.1 eV.", "A label such as In1 counts that element's sites, in the structure's order.", "The formation energy is relative to tetragonal In and α-Ga."], "structure": {"cell": {"a": 5.666, "c": 23.216}, "sites": [["In", "6c", 0, 0, 0.066], ["In", "6c", 0, 0, 0.3377], ["Ga", "18h", 0.1634, 0.8366, 0.2154]], "relaxed_in": "r²SCAN", "before_relaxation": {"source": "a calculated one, made by putting other elements into a structure from the Materials Project or the Crystallography Open Database and relaxing it with the learned potential PET-OMat", "space_group": "R-3m", "cell": {"a": 5.721, "c": 24.275}, "sites": [["In", "6c", 0, 0, 0.0657], ["In", "6c", 0, 0, 0.3355], ["Ga", "18h", 0.1647, 0.8353, 0.2145]]}}, "values": {"formation_energy_eV_per_atom": 0.087, "energy_above_hull_meV_per_atom": 87, "cohesive_energy_eV_per_atom": 2.58, "band_gap_eV": 0.0, "states_at_fermi_level_per_eV_per_atom": 0.4, "unenhanced_sommerfeld_coefficient_mJ_per_K2_per_mol_of_atoms": 0.93, "density_g_per_cm3": 6.77, "volume_Å3_per_atom": 21.52, "magnetic_order": "none", "dimensions_of_bonding": 3, "is_polar": false, "nearest_neighbours_Å": {"Ga–Ga": 2.78, "In–In": 3.06, "In–Ga": 3.08}, "neighbours": {"In1": "7 In (1 at 3.06, 3 at 3.57 and 3 at 3.66 Å) and 6 Ga at 3.08 Å", "In2": "6 Ga (3 at 3.12 and 3 at 3.26 Å) and 9 In (3 at 3.28, 3 at 3.57 and 3 at 3.66 Å)", "Ga": "6 Ga (2 at 2.78, 2 at 2.81 and 2 at 2.89 Å) and 4 In (2 at 3.08, 1 at 3.12 and 1 at 3.26 Å)"}, "lowest_mixture_of_other_formulas": [{"formula": "Ga", "share_of_atoms": 0.6}, {"formula": "In", "share_of_atoms": 0.4}], "energy_above_that_mixture_meV_per_atom": 87}, "notes_on_the_results": {"notes": ["Another structure of this formula, one from Alexandria in space group R-3m too but with its atoms arranged differently, lies 9 meV per atom below the crystal. That structure has a formation energy of 0.078 eV per atom and 22.0 Å³ per atom, and is listed with 5 atoms in its primitive cell. On its own mesh of k-points, that structure's gap is zero in r²SCAN.", "No moments survive from a start with parallel spins."]}, "run_times": {"relaxation_and_ground_state": ["r²SCAN single point, 3 runs (10 atoms): from 9 s (196 k-points, spin-polarised, light settings) to 15 s (196 k-points, light settings) on 4 vCPUs, summing to 34 s.", "r²SCAN relaxation (10 atoms, 196 k-points, 12 steps): 11 s on 16 vCPUs (AMD EPYC).", "r²SCAN relaxation (10 atoms, 500 k-points, 8 steps): 27 s on 4 vCPUs (AMD EPYC 9R45).", "r²SCAN single point with band energies (10 atoms, 196 k-points, bands at 150 k-points): 26 s on 4 vCPUs (Intel Xeon 6975P-C).", "Together these used 8.7 vCPU-minutes."]}}